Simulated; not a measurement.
{"formula": "CdGeAsP", "space_group": "I2_12_12_1", "property": "point defect", "of": {"defect": "Co on Ge's site"}, "method": {"name": "r²SCAN supercell at one k-point, searched from several starting structures in PBEsol, corrected for its size, and set against HSE06's band edges", "program": "VASP 6.6.1, with our DFT code for the band edges and the permittivity, and pydefect 0.10.1 for the correction", "known_error": "Twenty-nine levels of Ti to Cu, nearly all in tetrahedral semiconductors, were 0.2 eV from measured ones on average, but both in gaps of over 3.5 eV were 0.8 too high; formation energies were 0.5 eV off for Schottky and Frenkel pairs, nearly all in halides, and a like calculation of neutral oxygen vacancies was 0.8 eV off."}, "notes": ["Charges from +3 to −3 were calculated, in a supercell of 48 atoms whose images lie 10.8 Å apart. There, at one mean-value k-point, away from Γ, VASP relaxed 34 defect structures with PBEsol, and then, with r²SCAN, the best at each charge that the defect held. A relaxation stops, often at its first step in the second functional, once it is predicted to gain under 4 meV more in the first or 8 meV in the second, and that gain is counted. One that runs out of steps may have up to 50 meV left. The size correction (after Kumagai and Oba) uses a static permittivity of 14.8 to 14.9 by axis."], "caution": "Some of these results are doubtful; see the notes after them.", "values": {"host_band_gap_eV": 1.05, "stable_charges": [1, 0, -1, -2], "transition_levels": [{"charges": "+1/0", "above_valence_band_eV": 0.25, "below_conduction_band_eV": 0.8}, {"charges": "0/-1", "above_valence_band_eV": 0.66, "below_conduction_band_eV": 0.39}, {"charges": "-1/-2", "above_valence_band_eV": 0.71, "below_conduction_band_eV": 0.34}], "formation_energy_with_fermi_level_at_valence_band_top_eV": {"+1": 1.94, "0": 2.2, "-1": 2.85, "-2": 3.56, "-3": 5.4}, "formation_energy_with_fermi_level_in_mid_gap_eV": 2.2, "growth_for_these_energies": {"favours_the_defect": "most", "chemical_potentials_from_elements_at_0_K_eV": {"Co": -1.25, "Ge": 0.0}, "in_equilibrium_with": ["the phases into which the crystal would decompose, in its place", "elemental Ge", "solid CdGeAs₂ from the Materials Project", "solid CdGeP₂ from the Materials Project", "solid Cd₃As₂ from the Materials Project", "solid CoP₃ from the Materials Project"]}, "unpaired_electrons": {"+1": 0, "0": 1, "-1": null, "-2": 3}, "capture_of_a_carrier": {"charge_before": -2, "captures": "hole", "zero_phonon_line_eV": 0.71, "relaxation_energy_eV": 0.06, "mean_phonon_energy_meV": null, "huang_rhys_factor": null, "classical_barrier_to_nonradiative_capture_eV": null, "emission_peak_if_radiative_eV": 0.64, "emission_width_at_300_K_eV": 0.13}}, "structure": {"cell": {"a": 5.821, "b": 5.907, "c": 11.077}, "sites": [["Cd", "4c", 0, 0.25, 0.1162], ["Ge", "4c", 0, 0.25, 0.622], ["As", "4a", 0.2748, 0, 0.25], ["P", "4b", 0.25, 0.5369, 0]], "relaxed_in": "r²SCAN", "starting_structure": "a calculated one from the Materials Project"}, "ground_state": {"method": "r²SCAN", "program": "our DFT code", "energy_above_hull_meV_per_atom": 6, "magnetic_order": "none"}, "notes_on_the_results": {"notes": ["Aligned by the mean electrostatic potential, HSE06's valence-band top lies 0.21 eV below r²SCAN's, and its conduction-band bottom 0.17 eV above r²SCAN's, whose gap is 0.67 eV with the supercell's settings. Unless it is said below, a deep level stays put while those edges move, so its depth changes by that edge's shift.", "At a charge of −1, with four unpaired electrons and 70% of the atoms' spin on one Co, it has 2 P at 2.21 Å and 2 As at 2.33 Å, where Ge had 2 P at 2.35 Å and 2 As at 2.43 Å. At a charge of −2, with three unpaired electrons and 83% of the atoms' spin on one Co, it has 2 P at 2.25 Å and 2 As at 2.36 Å, where Ge had 2 P at 2.35 Å and 2 As at 2.43 Å. At a charge of 0, with one unpaired electron and 78% of the atoms' spin on one Co, it has 2 P at 2.19 Å and 2 As at 2.29 Å, where Ge had 2 P at 2.35 Å and 2 As at 2.43 Å. At a charge of +1, it has 2 P at 2.14 Å and 2 As at 2.25 Å, where Ge had 2 P at 2.35 Å and 2 As at 2.43 Å.", "These energies put the crystal 6 meV per atom above its competing phases of other formulas, which is within the functional's error, so it is taken as level with them, which narrows the chemical potentials' range or fixes them.", "At a charge of −2 the defect can capture a hole from the valence-band top, which frees 0.71 eV. The atoms then move, by 1.5 amu^½ Å in mass-weighted distance, and give 0.06 eV to phonons, so the emission peaks at 0.64 eV. They relax too little within the cell for the phonons' energy to be told from noise, but by a classical estimate the band is 0.13 eV wide at half its height at 300 K. As it came, that energy is 27 meV, for a Huang–Rhys factor of 2.3, which is only for information. The two states' parabolas cross 1.7 eV up, which is the classical barrier to capture without light. Any error in HSE06's gap passes into these energies. This isn't the light of a transition within Co's own d or f shells, which wasn't calculated. With so little relaxation the barrier can't be told from noise either. In our tests in GaN, this method's emission peaks were 0.15 to 0.9 eV too low.", "Where Co has a partly filled d or f shell, its levels are less sure, since r²SCAN misplaces such a shell. The spin isn't settled, since with two unpaired electrons the charge of −1 lies only about 0.09 eV higher than with four.", "These numbers aren't settled, and are only for information. With the Fermi level at the valence-band top, the formation energy came out at 2.11 eV at a charge of +2.", "With the Fermi level at the valence-band top, the formation energy is 2.99 eV at a charge of +3. By these runs that charge is never stable, and in a larger cell the defect may not keep it.", "The charge −1 is stable by only 0.02 eV, which is within this method's error, so it may not be stable at all. Only the nearest neighbours are listed, so longer bonds may be left out.", "The remaining notes are on the crystal's structure and ground state.", "At its size, the gap in r²SCAN is typically 20 to 40% too narrow, by our tests, and can be under half the real one."]}, "run_times": {"this_property": ["Our DFT code, r²SCAN single point (8 atoms, 48 k-points): 10 s on 4 vCPUs (Intel Xeon Platinum 8259CL).", "Our DFT code, HSE06 single point with band energies (8 atoms, 75 k-points, bands at 3 k-points): 67 s on 16 vCPUs (AMD EPYC).", "Our DFT code, r²SCAN single point with band energies (8 atoms, 5×5×5 k-mesh, bands at 4 k-points): 13 s on 4 vCPUs (Intel Xeon).", "Our DFT code, r²SCAN DFPT Γ-point phonons, permittivity and Born charges with their ground state (8 atoms, 200 k-points, further k-points of its own for the field's response): 2.5 min on 16 vCPUs (AMD EPYC).", "pydefect, finite-size charge corrections, 40 runs: 2 to 3 s each on 4 vCPUs, summing to 82 s.", "Its runs, timed or not, include those on the perfect crystal, and any on an element, but not those behind its hull of competing phases."]}}